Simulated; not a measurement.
{"formula": "ZnCrO(PO4)", "space_group": "C2/c", "property": "Bader charges", "method": {"name": "r²SCAN+U (U = 1 eV on Cr), with Bader's analysis of the density", "program": "our DFT code", "known_error": "In our tests on over 100 crystals, our DFT code's and VASP's mean charges of an element differed by 0.01 e in the median, and by about 0.3 e at most, in perchlorates, where our DFT code's match a calculation with all the electrons."}, "notes": ["Sites are numbered by element in the order of the structure's list, and are given only where an element's atoms differ by 0.05 e or more.", "A Bader charge is not an oxidation state: in a salt it's usually smaller, and in an alloy it also counts how the atoms share the space.", "Our own script averages the atoms' charges, and gives any maximum of the density on a bond between two like atoms of a non-metal or metalloid to those atoms.", "The remaining notes are on the crystal's structure and ground state.", "In our tests on oxides, the gap in r²SCAN with a U missed measured ones by 0.5 eV on average, and was about as often too wide as too narrow.", "r²SCAN+U can choose the wrong magnetic order, or give one to a crystal that really has none."], "values": {"mean_charges_e": {"Zn": 1.37, "Cr": 1.97, "P": 3.87, "O": -1.44}, "charges_of_unlike_sites_e": {"O1": -1.21, "O2": -1.52, "O3": -1.48}, "mean_basin_volumes_Å3": {"Zn": 10.9, "Cr": 7.7, "P": 2.9, "O": 13.7}}, "structure": {"cell": {"a": 7.211, "b": 7.954, "c": 7.12, "beta": 118.22}, "sites": [["Zn", "4e", 0, 0.3135, 0.25], ["Cr", "4a", 0, 0, 0], ["P", "4e", 0, 0.6479, 0.25], ["O", "4e", 0, 0.0842, 0.25], ["O", "8f", 0.0272, 0.2445, 0.5864], ["O", "8f", 0.1836, 0.4806, 0.8592]], "relaxed_in": "r²SCAN+U (U = 1 eV on Cr)", "starting_structure": "a calculated one from the Materials Project"}, "ground_state": {"method": "r²SCAN+U", "program": "our DFT code", "energy_above_hull_meV_per_atom": 54, "magnetic_order": "antiferromagnetic"}, "notes_on_the_results": {"notes": ["The remaining notes are on the crystal's structure and ground state.", "The crystal's relaxation began in space group Cc with 16 atoms in the primitive cell, and ended within 0.03 Å of the higher symmetry of space group C2/c."]}, "run_times": {"this_property": ["Our DFT code, r²SCAN+U single point with Bader charges (32 atoms, 120 k-points, spin-polarised): 62 s on 16 vCPUs (AMD EPYC)."]}}